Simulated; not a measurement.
{"step": "NH3* + Br* → NH2* + HBr*", "covered_by": "Br*, 7 in the cell, or 6.3 a nm²", "face": "Mo(321)", "about": "Part of a network of reactions for the thermal atomic layer deposition of Mo on itself. The slab was cut from the crystal at rev-vdW-DF2's lattice (a = 3.149 Å), and is 8.2 Å thick, with its lowest 45% of atoms held. It has narrow (110) terraces, between close-packed steps. In rev-vdW-DF2's tests of this slab with Cl, CO and an adatom, a finer k-mesh than the energies' moved an energy of adsorption by up to 0.02 eV (0.9%), a wider cell (where the site was the same) by 0.010 eV (0.5%), and more held layers by 0.007 eV (0.4%), where the percentages are of those energies' mean size.", "method": "Plane-wave PAW DFT in our DFT code. rev-vdW-DF2 made the structures and vibrations, from starts that learned potentials proposed, and r²SCAN+rVV10, optB88-vdW and RPBE are single points on those structures. optB88-vdW is close kin to rev-vdW-DF2, so their agreement shows little. RPBE has no dispersion, so it binds large fragments too weakly, to the slab and to each other. A star marks what is adsorbed. Energies are electronic, with no zero-point energy unless they say so. PET-MAD ran with D3 dispersion. The slab is Mo66, with its lowest 30 atoms held, in a cell of 1.11 nm² by 25 Å, with a dipole correction. Its k-mesh is 2×2 shifted for structures and 3×3 for energies, which are extrapolated from a Gaussian smearing of 0.2 eV. Each energy had a search for lower electronic states. rev-vdW-DF2's also tested for a magnet, and the other methods have spin only where it found one. In a bond or a structure the slab's atoms are marked (s) and the layer's (l), and z is from the slab's highest atom under the layer alone. Atoms count as bonded within 1.22 times the sum of their covalent radii plus 0.1 Å, and hollows of different stacking aren't told apart. Wavenumbers are with the slab held still, so by the reduced mass the stretch of a bond to one of its atoms is too low, by up to about half where that atom is much the lighter. The layer is held still too, so the stretch of a heavy atom's bond to one of its light atoms can be several times too low. The layer's copies are spectators, and whatever the equation names is added to them. Every structure has that same count, which stay whole on the slab but are arranged anew, and its energy is taken against the layer alone, as its own search arranged it, which needn't be the lowest way. What is added can squeeze the spectators into the rest of a small cell, which can cost more than on a wide face at this coverage. Only a metal atom that is added, bare or in a complex, may bond to spectators, and not if one of its ligands is their like. Any other bond to one counts as another species, and so as another step. Whether such a layer would form, or last at a process's temperature, isn't tested here. Each reactant and product is at its lowest found, in a cell of its own with the whole layer.", "the_layer_alone_in_rev-vdW-DF2": {"copies_by_their_bonds": {"Br to 3 Mo": 4, "Br to 2 Mo": 3}}, "search": "The learned potential PET-MAD began 18 scans and 40 guesses with the bonds half made, tried tops in 112 further arrangements of the spectators, and refined the lowest. DFT tried 3 of its lowest paths, and a lower one may exist. Moves between sites, of the spectators too, are taken to be faster than the step.", "known_errors": ["Against 15 barriers of small molecules on Ru, Rh, Ir and NiAl, derived from measurements (three are those of functionals that match molecular beams, one of them RPBE), the mean absolute error was 0.41 eV (46% of the mean size) in rev-vdW-DF2, 0.50 (55%) in r²SCAN+rVV10, 0.35 (39%) in optB88-vdW and 0.16 (18%) in RPBE. On average rev-vdW-DF2 put the 7 from the gas 0.56 eV (77%) too low, the 5 splittings on the surface 0.29 eV (31%) too low and the 3 recombinations 0.28 eV (22%) too high. In rev-vdW-DF2, 29 differences between them of over 0.2 eV (0.87 on average) were 58% off, and 86% had the right sign. So rev-vdW-DF2 missed our pass mark (0.2 eV and 25%, with differences under 50% off and 85% right in sign). RPBE met it. Trends between faces are barely tested. No measured case had a halogen, a precursor or a large ligand, or was on Mo or a silicide.", "That check is of clean faces. Among spectators only two values were checked, water's binding among O on Ru and CO's barrier to burning among O on Rh (with 0.44 of a layer, against the measured 0.5), and the mean absolute error was 0.18 eV (20% of the mean size) in rev-vdW-DF2, 0.33 (37%) in r²SCAN+rVV10, 0.18 (21%) in optB88-vdW and 0.27 (30%) in RPBE. These are too few for a pass.", "A lower arrangement may exist. A fragment that is no step's reactant has seldom had such a start.", "Of 161 random states and tops on covered faces, a search twice as long from another seed found one lower by over 0.1 eV for 29 (18%), by 1.12 eV at most, and only a higher one for 25. It found one for 1 of the 2 that had none.", "In 14 random cases with no spin in the narrower cells, VASP's r²SCAN+rVV10 gave the saddles' heights over their two ends within 0.008 eV of this program's on average (1.0% of their mean size), and 0.04 eV at worst."], "outcome": "The top is a saddle that was converged on DFT's forces, with a negative curvature along its mode. DFT relaxations from its two sides gave the structures before and after it. Those could stop at 0.05 eV/Å, so either may be a shelf and no true minimum.", "top_above_the_reactants_eV": {"covered": {"rev-vdW-DF2": 1.7, "r²SCAN+rVV10": 1.84, "optB88-vdW": 1.7, "RPBE": 1.73, "range": "0.14 eV, 8% of their mean size (0.14 eV without RPBE)"}}, "top_above_the_products_eV": {"covered": {"rev-vdW-DF2": 0.42, "r²SCAN+rVV10": 0.42, "optB88-vdW": 0.45, "RPBE": 0.79, "range": "0.37 eV, 71% of their mean size (0.03 eV without RPBE)"}}, "reaction_energy_eV": {"covered": {"rev-vdW-DF2": 1.28, "r²SCAN+rVV10": 1.42, "optB88-vdW": 1.26, "RPBE": 0.95, "range": "0.47 eV, 38% of their mean size (0.16 eV without RPBE)", "signs": "agree"}, "clean": {"rev-vdW-DF2": 1.42, "r²SCAN+rVV10": 1.52, "optB88-vdW": 1.45, "RPBE": 1.54}}, "rates": {"about": "By transition-state theory, at kT/h over the highest in free energy of the top and the two sides, with no tunnelling, diffusion or count of equivalent paths. Where two fragments meet, a constant is per site, and is to be multiplied by both coverages. The adsorbate's atoms vibrate harmonically on a rigid slab, with imaginary modes and those under 50 cm⁻¹ raised to that, which understates the entropy of what is loosely bound. They leave out the layer's own vibrations and the entropy of its arrangements.", "°C": [200, 300, 400], "forward": {"rev-vdW-DF2_zero_point_change_to_the_top_eV": -0.17, "rev-vdW-DF2_prefactor_over_the_top_at_300_°C_per_s": "4.2e+12", "log10_rate_constant_per_s": {"rev-vdW-DF2": [-3.7, -0.8, 1.2], "r²SCAN+rVV10": [-5.2, -2.1, 0.1], "optB88-vdW": [-3.8, -0.9, 1.1], "RPBE": [-4.1, -1.2, 0.9], "range": [1.5, 1.3, 1.1], "range_without_RPBE": [1.5, 1.3, 1.1]}}, "backward": {"rev-vdW-DF2_zero_point_change_to_the_top_eV": -0.01, "rev-vdW-DF2_prefactor_over_the_top_at_300_°C_per_s": "3.4e+11", "log10_rate_constant_per_s": {"rev-vdW-DF2": [7.2, 7.9, 8.4], "r²SCAN+rVV10": [7.2, 8.0, 8.5], "optB88-vdW": [6.9, 7.7, 8.3], "RPBE": [3.3, 4.7, 5.7], "range": [3.9, 3.3, 2.8], "range_without_RPBE": [0.3, 0.3, 0.2]}}}, "in_rev-vdW-DF2": {"apart": {"NH3*": "N to 1 Mo", "Br*": "Br to 3 Mo", "HBr*": "it lies clear of the slab", "NH2*": "N to 2 Mo"}, "along_the_path": {"before": {"eV_against_the_top_on_the_structures_mesh": -1.45, "parting_N1–H2_Å": 1.03, "forming_H2–Br5_Å": 3.04, "bonded": "N to 1 Mo; Br to 2 Mo"}, "top": {"eV_against_the_top_on_the_structures_mesh": 0.0, "parting_N1–H2_Å": 2.09, "forming_H2–Br5_Å": 1.47, "bonded": "N to 2 Mo"}, "after": {"eV_against_the_top_on_the_structures_mesh": -0.2, "parting_N1–H2_Å": 3.11, "forming_H2–Br5_Å": 1.52, "bonded": "N to 2 Mo"}}, "at_the_top": {"bonds_to_the_slab_Å": {"N1–Mo(s)": [2.16, 2.2]}, "own_bonds_Å": {"N1–H3": 1.03, "N1–H4": 1.03, "H2–Br5": 1.47}, "bader_charge_e": -0.5, "bader_charges_e": {"N1": -1.21, "H2": 0.16, "H3": 0.36, "H4": 0.36, "Br5": -0.18}, "work_function_eV": {"the_layer_alone": 4.72, "with_it": 4.48}, "wavenumbers_cm-1": "26i 31 61 161 279 325 340 448 589 726 780 1478 2067 3323 3406", "to_the_nearest_spectators_Å": ["N1–Br(l) 3.22", "N1–Br(l) 3.33", "Br5–Br(l) 3.56"], "structure_Å": "N1 0.00 0.00 1.68; H2 0.93 -1.73 2.42; H3 0.53 0.66 2.27; H4 -0.70 -0.46 2.27; Br5 1.36 -3.05 2.89; Mo(s) -1.07 0.94 0.01; Mo(s) 0.97 -0.87 -0.05; Br(l) 3.07 0.77 1.07; Br(l) -3.23 0.81 1.74; Br(l) 4.72 -2.61 1.77"}}, "notes": ["HBr* is bound differently on the clean face (Br to 2 Mo), so the two faces' values are of unlike states.", "The clean face's top is no saddle."], "run_times": ["a search for a fragment's layers with the learned potential PET-MAD (80 atoms): 1,200 s on 16 vCPUs (AMD EPYC).", "anneals by molecular dynamics, and relaxations with a learned potential, and not DFT (73 atoms): 96 s on one shared H100.", "relaxations with a learned potential, and not DFT (73 atoms): 1 s on one shared H100.", "rev-vdW-DF2 relaxation of a slab in our DFT code, 4 runs (73 atoms): 66 to 90 s each on 16 vCPUs (AMD EPYC).", "rev-vdW-DF2 single point on a slab in our DFT code, with a search for lower electronic states, 3 runs (73 to 78 atoms): 28 to 418 s each on 16 vCPUs (AMD EPYC).", "a search for a fragment's poses with the learned potential PET-MAD (70 atoms): 137 s on 16 vCPUs (AMD EPYC).", "a search for a step's saddles with the learned potential PET-MAD, 2 runs (71 to 78 atoms): 785 to 2,602 s each on 16 vCPUs (AMD EPYC, Intel Xeon).", "a search for a fragment's poses among spectators with the learned potential PET-MAD (77 atoms): 123 s on 16 vCPUs (AMD EPYC).", "rev-vdW-DF2 search for a saddle and its ends in our DFT code, with the learned potential PET-MAD choosing the steps (78 atoms): 8,850 s on 16 vCPUs (Intel Xeon).", "r²SCAN+rVV10 single point on a slab in our DFT code, with a search for lower electronic states, 2 runs (73 to 78 atoms): 164 to 178 s each on 16 vCPUs (AMD EPYC).", "optB88-vdW single point on a slab in our DFT code, with a search for lower electronic states, 2 runs (73 to 78 atoms): 58 to 136 s each on 16 vCPUs (AMD EPYC, Intel Xeon).", "RPBE single point on a slab in our DFT code, with a search for lower electronic states, 2 runs (73 to 78 atoms): 48 to 61 s each on 16 vCPUs (AMD EPYC, Intel Xeon).", "rev-vdW-DF2 force constants of an adsorbate by finite differences in our DFT code (78 atoms): 885 s on 16 vCPUs (Intel Xeon)."]}